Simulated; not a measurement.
{"material": "amorphous SiO₂/largely crystalline HfO₂ with an oxide layer of 50% Tm and 50% Y", "family": "dipole layers between amorphous silica and largely crystalline hafnia", "design": {"dopant": "Y", "codopant": "Tm", "share": 50}, "added_cations_1e14_per_cm2": {"Tm": 3.63, "Y": 3.63}, "method": "Learned potentials made this structure. NEP89 quenched the two films, and PET-MAD relaxed them, and then, with every mass set to 25 u, melted the middle of the stack at 5000 K, held it at 3200 K for 4.5 ps, cooled it to 1400 K in 9 ps and then to 100 K, and relaxed it. r²SCAN in our DFT code at 500 eV (PAW, Γ point, dipole correction) then relaxed it for up to 12 steps, towards 0.12 eV/Å. Atoms tagged 0 stayed where the potentials put them, and those tagged 2 moved as one body. The undoped stacks' and crystalline oxides' values were calculated beforehand in our DFT code, with the same PAW files. A threshold shift is the vacuum step of a blank, which is the same stack with a layer of HfO₂, less this stack's. The learned potential is poor for open 4f shells, so it melted Lu in place of Tm, and only the DFT relaxation tells the two apart. There Tm is trivalent, with its 4f electrons held in the core, so their levels are left out of the gap.", "check_against_measurements": "This method missed its check: for six elements, differences between mean shifts were 0.32 V off, where 0.25 was allowed and predicting no change gives 0.44. That supports a large change's direction, and not its size. The other quantities are unchecked. No measured shift was compared for Tm. Measured with Y alone, in other stacks: −0.14 V for 0.1 nm of its oxide, and −0.22 V for 0.7 nm (Zheng et al., IEEE Transactions on Electron Devices, 2022).", "limits": "There is no silicon channel, gate metal or fixed charge, and the layer was put at the interface by hand. The potentials have no explicit long-range electrostatics. PET-MAD's energies favour large dipoles more than r²SCAN's do, so it probably exaggerates differences between layers. The slab's free faces can set its gap. The melt's height is fixed by an assumed volume for each oxide, which the added thickness mostly repeats.", "note": "This is one small glass. Its step scatters from glass to glass by 0.6 to 1.2 V, depending on the layer, so only the mean of many is a prediction. A state's shares are as our DFT code divides it among the atoms, and another division would give other shares.", "caution": "Some of these results are doubtful; see the notes after them.", "zero_of_the_shifts": "The blank only adds HfO₂ to HfO₂, which should shift nothing, yet its vacuum step lies 0.26 ± 0.05 V from that of the stack with no layer, for an unknown cause. So the zero of these shifts is unsure by about that much, and those from the blank were mostly more negative than the measured ones.", "threshold_shift_of_all_cells_V": {"mean": -0.305, "standard_error": 0.077, "cells": 127, "mean_from_the_stack_with_no_layer": -0.043}, "r2SCAN": {"vacuum_step_hafnia_less_silica_eV": -3.252, "slab_gap_eV": 2.69, "highest_filled_state_shares": {"O": 0.95, "Si": 0.04, "Hf": 0.0, "Tm": 0.0, "Y": 0.01}, "lowest_empty_state_shares": {"O": 0.4, "Si": 0.0, "Hf": 0.6, "Tm": 0.0, "Y": 0.0}, "threshold_shift_V": 1.562, "largest_force_left_eV_per_angstrom": 0.081, "dopants": {"Tm": {"effective_coordination_number": 5.05, "oxygen_bond_angstrom": 2.193, "share_of_its_oxygens_on_Si": 0.55, "share_of_its_oxygens_on_Hf": 0.45}, "Y": {"effective_coordination_number": 4.72, "oxygen_bond_angstrom": 2.247, "share_of_its_oxygens_on_Si": 0.61, "share_of_its_oxygens_on_Hf": 0.44}}, "Si_O_Si_bridges": 40, "oxygens_on_one_Si": 16, "O_O_bonds": 0}, "structure_from_the_learned_potentials": {"cell_angstrom": [10.5, 10.5, 29.0], "elements": "O O O O O O O O O Si O O Si Si O Si Si Si O O O O O O O Si O O O O O Si O O O O O O O O O O Si Si Si O Si O O O Si O O O Si Si O O Si Si Si O Si O Si Si O O Si O Si Si O Hf O O O O O O O Hf Hf O O O Hf Hf O Hf O O O Hf Hf O Hf O O O Hf O O O O O O Hf O O O O Hf O O Hf O Hf Hf O O O O Hf O Hf O O O O O Hf O Hf Hf O Hf Hf O Hf O Hf O O O Tm Tm Tm Tm O Y O O O O O O O Y Y O O Y O", "tags": "10010001001010111010110111011000110111100011001000000010111011111011000022212112122111212112221111111212121121222111112212211211122222122122212211111111111111111111", "positions_angstrom": [[1.298, 3.91, 12.961], [7.977, 2.748, 6.927], [0.426, 9.484, 7.509], [1.517, 0.056, 10.246], [2.584, 2.646, 5.799], [4.185, 0.449, 6.26], [9.515, 9.741, 5.322], [3.02, 6.48, 11.892], [2.039, 4.202, 7.825], [7.746, 1.691, 8.122], [0.135, 9.553, 12.195], [6.371, 1.012, 7.665], [2.487, 1.154, 9.568], [0.568, 9.525, 5.882], [7.616, 2.237, 9.604], [5.253, 4.848, 9.743], [1.58, 6.569, 11.139], [9.56, 9.828, 8.297], [8.454, 0.278, 11.73], [1.297, 8.131, 5.385], [8.577, 5.997, 10.269], [3.992, 0.585, 9.832], [8.597, 4.931, 5.685], [8.544, 8.055, 11.853], [6.202, 10.174, 10.563], [1.517, 2.555, 12.052], [0.085, 3.268, 6.297], [8.516, 5.79, 13.07], [5.485, 6.03, 10.865], [8.351, 9.051, 7.541], [9.152, 0.88, 8.127], [5.559, 10.349, 6.918], [3.083, 3.918, 14.948], [0.189, 6.405, 11.94], [2.138, 6.81, 7.561], [2.513, 1.718, 13.038], [9.568, 9.314, 9.806], [4.936, 3.45, 10.443], [1.562, 5.546, 9.908], [9.245, 4.48, 8.269], [2.243, 1.184, 7.951], [7.773, 6.522, 7.636], [9.041, 6.495, 11.742], [4.515, 7.14, 11.511], [9.147, 3.828, 6.761], [1.614, 5.299, 5.502], [1.467, 3.799, 14.615], [8.038, 7.598, 5.299], [1.598, 0.23, 5.549], [6.657, 4.666, 8.896], [1.607, 3.85, 6.307], [4.051, 5.562, 8.819], [10.165, 6.702, 6.665], [6.602, 9.758, 5.778], [9.202, 9.413, 11.354], [1.216, 6.734, 6.226], [2.544, 9.554, 12.64], [7.026, 4.012, 17.988], [4.955, 9.676, 9.737], [2.69, 1.112, 6.382], [6.561, 4.039, 16.352], [5.132, 7.677, 12.882], [8.955, 1.49, 12.712], [4.254, 8.38, 10.443], [1.581, 9.407, 11.365], [8.066, 5.465, 8.817], [4.485, 3.794, 18.573], [9.242, 0.833, 14.194], [8.619, 6.443, 6.263], [5.19, 9.317, 8.15], [2.451, 5.576, 8.573], [8.099, 9.102, 5.929], [5.473, 3.956, 21.883], [4.003, 7.457, 23.271], [2.707, 2.21, 23.646], [6.858, 5.648, 20.062], [5.15, 9.206, 23.696], [9.212, 0.592, 17.368], [2.73, 0.158, 15.163], [8.002, 3.958, 21.693], [9.526, 6.9, 16.763], [6.589, 5.706, 22.174], [1.339, 2.21, 22.171], [2.03, 4.7, 17.737], [9.872, 4.0, 17.93], [0.919, 2.431, 15.368], [1.34, 9.208, 22.168], [5.461, 5.685, 18.565], [10.401, 2.206, 23.697], [2.564, 0.323, 19.598], [1.584, 7.535, 17.803], [2.708, 9.211, 23.643], [2.706, 5.712, 23.644], [4.003, 0.456, 23.273], [8.256, 0.373, 19.345], [3.976, 9.143, 19.48], [2.754, 4.134, 19.559], [6.694, 0.368, 17.979], [1.771, 2.29, 19.855], [4.24, 1.123, 18.976], [5.493, 9.083, 18.187], [2.753, 7.458, 21.686], [1.54, 9.116, 20.114], [5.148, 5.706, 23.696], [2.052, 2.48, 10.51], [7.957, 5.709, 23.65], [6.907, 2.242, 19.972], [5.688, 2.162, 18.392], [0.223, 3.959, 21.884], [4.005, 5.794, 19.977], [0.224, 7.459, 21.883], [10.401, 9.208, 23.696], [9.254, 7.458, 23.276], [4.167, 7.128, 17.878], [9.339, 5.877, 19.509], [8.054, 7.46, 19.637], [2.96, 7.788, 15.237], [0.291, 5.827, 18.045], [4.002, 3.956, 23.274], [8.003, 0.458, 21.691], [0.492, 9.376, 15.659], [7.959, 2.21, 23.651], [8.004, 7.457, 21.692], [2.374, 9.191, 16.548], [1.435, 5.756, 19.971], [6.59, 2.208, 22.176], [6.87, 9.24, 20.039], [9.395, 2.061, 19.526], [6.706, 7.4, 18.147], [2.753, 0.458, 21.687], [5.475, 0.458, 21.884], [9.256, 0.457, 23.275], [0.224, 0.458, 21.88], [1.338, 5.71, 22.17], [2.787, 7.463, 19.54], [5.15, 2.207, 23.701], [6.591, 9.208, 22.173], [9.382, 9.019, 16.766], [5.477, 7.457, 21.883], [9.253, 3.957, 23.278], [7.958, 9.21, 23.649], [8.485, 3.894, 19.511], [2.75, 3.958, 21.689], [10.4, 5.708, 23.698], [5.446, 0.625, 14.13], [0.929, 0.306, 13.999], [9.197, 5.608, 14.957], [3.854, 1.855, 14.734], [0.271, 2.014, 17.567], [1.531, 8.059, 10.52], [4.268, 9.176, 13.998], [5.83, 2.538, 16.251], [7.671, 2.412, 12.809], [7.858, 4.115, 15.483], [0.014, 1.854, 12.239], [4.474, 9.573, 16.62], [0.768, 5.132, 15.262], [7.762, 9.268, 15.791], [6.249, 1.806, 11.054], [7.308, 0.797, 15.264], [9.164, 8.996, 18.878], [5.444, 5.216, 16.418], [3.191, 5.856, 16.084], [1.674, 0.287, 17.816]]}, "structure_after_r2SCAN": {"cell_angstrom": [10.5, 10.5, 29.0], "elements": "O O O O O O O O O Si O O Si Si O Si Si Si O O O O O O O Si O O O O O Si O O O O O O O O O O Si Si Si O Si O O O Si O O O Si Si O O Si Si Si O Si O Si Si O O Si O Si Si O Hf O O O O O O O Hf Hf O O O Hf Hf O Hf O O O Hf Hf O Hf O O O Hf O O O O O O Hf O O O O Hf O O Hf O Hf Hf O O O O Hf O Hf O O O O O Hf O Hf Hf O Hf Hf O Hf O Hf O O O Tm Tm Tm Tm O Y O O O O O O O Y Y O O Y O", "tags": "10010001001010111010110111011000110111100011001000000010111011111011000022212112122111212112221111111212121121222111112212211211122222122122212211111111111111111111", "positions_angstrom": [[1.268, 4.147, 12.684], [7.977, 2.748, 6.927], [0.426, 9.484, 7.509], [1.454, 0.184, 10.204], [2.584, 2.646, 5.799], [4.185, 0.449, 6.26], [9.515, 9.741, 5.322], [2.983, 6.535, 11.903], [2.039, 4.202, 7.825], [7.746, 1.691, 8.122], [0.144, 9.634, 12.143], [6.371, 1.012, 7.665], [2.506, 1.204, 9.526], [0.568, 9.525, 5.882], [7.59, 2.232, 9.608], [5.25, 4.85, 9.741], [1.564, 6.654, 11.112], [9.56, 9.828, 8.297], [8.482, 0.386, 11.652], [1.297, 8.131, 5.385], [8.589, 6.101, 10.206], [3.977, 0.567, 9.846], [8.597, 4.931, 5.685], [8.5, 8.165, 11.87], [6.178, 10.156, 10.604], [1.521, 2.784, 11.796], [0.085, 3.268, 6.297], [8.423, 5.829, 12.91], [5.464, 6.009, 10.892], [8.351, 9.051, 7.541], [9.152, 0.88, 8.127], [5.559, 10.349, 6.918], [3.126, 4.214, 14.605], [0.15, 6.576, 11.909], [2.138, 6.81, 7.561], [2.517, 1.979, 12.799], [9.576, 9.293, 9.799], [4.92, 3.46, 10.461], [1.556, 5.592, 9.915], [9.245, 4.48, 8.269], [2.243, 1.184, 7.951], [7.773, 6.522, 7.636], [9.006, 6.615, 11.663], [4.506, 7.135, 11.524], [9.147, 3.828, 6.761], [1.614, 5.299, 5.502], [1.508, 4.09, 14.328], [8.038, 7.598, 5.299], [1.598, 0.23, 5.549], [6.657, 4.666, 8.896], [1.607, 3.85, 6.307], [4.051, 5.562, 8.819], [10.165, 6.702, 6.665], [6.602, 9.758, 5.778], [9.198, 9.49, 11.328], [1.216, 6.734, 6.226], [2.573, 9.766, 12.493], [7.058, 4.293, 17.629], [4.952, 9.668, 9.733], [2.69, 1.112, 6.382], [6.606, 4.307, 15.996], [5.115, 7.652, 12.912], [9.037, 1.658, 12.513], [4.27, 8.371, 10.457], [1.57, 9.502, 11.273], [8.066, 5.465, 8.817], [4.555, 4.073, 18.279], [9.398, 1.068, 14.004], [8.619, 6.443, 6.263], [5.19, 9.317, 8.15], [2.451, 5.576, 8.573], [8.099, 9.102, 5.929], [5.53, 4.267, 21.504], [4.06, 7.768, 22.891], [2.765, 2.521, 23.266], [6.91, 5.949, 19.684], [5.207, 9.517, 23.316], [9.272, 0.913, 17.069], [2.835, 0.505, 14.951], [8.06, 4.269, 21.314], [9.561, 7.244, 16.498], [6.647, 6.017, 21.794], [1.396, 2.52, 21.791], [2.093, 4.995, 17.384], [9.896, 4.345, 17.557], [0.96, 2.758, 15.112], [1.397, 9.519, 21.789], [5.507, 5.978, 18.186], [10.458, 2.517, 23.318], [2.618, 0.629, 19.202], [1.645, 7.825, 17.472], [2.766, 9.522, 23.263], [2.764, 6.023, 23.265], [4.06, 0.767, 22.894], [8.304, 0.704, 18.981], [4.002, 9.474, 18.97], [2.813, 4.444, 19.179], [6.75, 0.669, 17.622], [1.827, 2.603, 19.478], [4.198, 1.393, 18.313], [5.59, 9.382, 17.735], [2.81, 7.769, 21.306], [1.617, 9.416, 19.753], [5.205, 6.017, 23.316], [2.102, 2.621, 10.298], [8.014, 6.02, 23.27], [6.911, 2.517, 19.615], [5.722, 2.435, 18.005], [0.28, 4.27, 21.504], [4.067, 6.107, 19.612], [0.281, 7.77, 21.503], [10.458, 9.519, 23.316], [9.311, 7.769, 22.896], [4.213, 7.403, 17.491], [9.399, 6.192, 19.181], [8.106, 7.775, 19.248], [2.945, 8.111, 14.907], [0.358, 6.149, 17.718], [4.059, 4.266, 22.894], [8.06, 0.769, 21.312], [0.595, 9.621, 15.371], [8.016, 2.521, 23.271], [8.062, 7.768, 21.312], [2.462, 9.485, 16.234], [1.495, 6.066, 19.614], [6.648, 2.519, 21.796], [6.908, 9.53, 19.671], [9.422, 2.413, 19.186], [6.761, 7.682, 17.762], [2.81, 0.769, 21.308], [5.532, 0.769, 21.504], [9.313, 0.768, 22.895], [0.281, 0.769, 21.5], [1.395, 6.02, 21.79], [2.857, 7.77, 19.158], [5.207, 2.518, 23.321], [6.648, 9.518, 21.794], [9.432, 9.38, 16.414], [5.534, 7.768, 21.503], [9.31, 4.268, 22.898], [8.016, 9.521, 23.269], [8.519, 4.233, 19.135], [2.808, 4.269, 21.31], [10.457, 6.019, 23.319], [5.491, 0.948, 13.654], [1.03, 0.549, 13.756], [9.253, 5.862, 14.74], [3.938, 2.179, 14.385], [0.33, 2.345, 17.262], [1.574, 8.136, 10.466], [4.396, 9.427, 13.706], [5.846, 2.821, 15.886], [7.704, 2.494, 12.753], [7.941, 4.292, 15.184], [0.032, 2.06, 11.954], [4.661, 9.752, 16.111], [0.857, 5.45, 14.976], [7.8, 9.617, 15.467], [6.199, 1.796, 11.057], [7.348, 1.163, 14.819], [9.2, 9.315, 18.532], [5.505, 5.491, 16.049], [3.253, 6.177, 15.665], [1.639, 0.559, 17.503]]}, "notes_on_the_results": {"known_limit": "Where our DFT code holds a lanthanide's 4f shell in the core, it uses pslibrary's PAW files with an added f projector. That projector was set by agreement with VASP, so a repeat in VASP isn't wholly independent. "}, "run_times": ["melt and quench of 2 cells with the learned potential PET-MAD, 64 runs (164 atoms): 2,358 to 5,002 s each on 4 vCPUs (AMD EPYC, Intel Xeon).", "r²SCAN relaxation in our DFT code, 128 runs (164 atoms): 153 to 1,364 s each on 16 vCPUs (AMD EPYC, Intel Xeon).", "HSE06 single point in our DFT code, 4 runs (164 atoms): 832 to 1,126 s each on 16 vCPUs (AMD EPYC, Intel Xeon)."]}